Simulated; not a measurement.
{"formula": "Y2Rh5SnB2", "space_group": "P4/mbm", "property": "optical response and colour of a metal", "method": {"name": "r²SCAN", "program": "dft", "known_error": "In our tests on 21 metals, its reflectance near 633 nm missed the measured one by 4 percentage points in the median, but by 19 to 28 in copper, TiN and AuAl₂, and in an earlier test by 38 in VN."}, "notes": ["The spectrum is that of independent particles, without local fields or spin–orbit coupling. The free electrons' damping isn't calculated, but taken as 0.1 eV. The transitions between bands are smeared by 0.1 eV, and their lifetimes, which would smooth peaks and dips, are left out.", "A reflectance is a flat surface's at normal incidence, and the colour is that of its mirror reflection in daylight. They and ε are means over polarisations. The film is free-standing and has that mean ε, and the sunlight is AM1.5G. The sphere is far smaller than the wavelength, and a value for a range is a mean over photon energy.", "The lowest plasmon is taken as the first energy at which ε₁ rises through zero with an ε₂ under 2, or under 5 if that zero is sharp. The strongest peak of energy loss can lie far higher. Over 8 eV ε₁ often grazes zero, so the plasmon can be many eV wide, and another zero could have counted. Its energy hasn't been tested against measurement."], "caution": "Some of these results are doubtful; see the notes after them.", "values": {"unscreened_plasma_energy_of_free_electrons_eV": 3.29, "least_unscreened_plasma_energy_over_polarisations_eV": 1.42, "polarisation_of_plasmon_and_onset": "along c", "lowest_plasmon_eV": 12.86, "interband_onset_eV": null, "reflectance_percent": {"450 nm": 45, "550 nm": 48, "633 nm": 47, "650 nm": 47}, "permittivity_at_633_nm": {"ε1": 6.1, "ε2": 18}, "interband_ε2": {"0.5 eV": 51, "0.75 eV": 40, "1 eV": 30, "1.25 eV": 23, "1.5 eV": 18, "2 eV": 18, "3 eV": 12, "5 eV": 11}, "colour_CIELAB": {"L*": 75, "a*": -1, "b*": 3, "C*": 3}, "sunlight_absorbed_by_an_opaque_piece_percent": 48, "daylight_through_a_10_nm_film_percent": 25, "width_of_hyperbolic_range_eV": 0.0, "absorption_of_a_small_sphere_in_water_um2_per_um3": {"400 to 700 nm": 14, "700 to 1350 nm": 6.1}, "mean_interband_ε2_from_800_to_2500_nm": 31}, "structure": {"cell": {"a": 9.511, "c": 3.267}, "sites": [["Y", "4g", 0.1757, 0.6757, 0], ["Rh", "2c", 0, 0.5, 0.5], ["Rh", "8j", 0.0707, 0.2252, 0.5], ["Sn", "2a", 0, 0, 0], ["B", "4g", 0.3797, 0.8797, 0]], "relaxed_in": "r²SCAN", "starting_structure": "a calculated one from the Alexandria database"}, "ground_state": {"method": "r²SCAN", "program": "dft", "energy_above_hull_meV_per_atom": 0, "magnetic_order": "none"}, "notes_on_the_results": {"notes": ["The free electrons' plasma energy is 3.29 eV (1.4 across c and 5.3 along c). The plasmon is given for light polarised along c, where the crystal conducts best. That polarisation's ε₁ first rises through zero at 1.55 eV, but with an ε₂ of 14 that is too damped to count as a plasmon. The lowest zero that is sharp, or has little loss, is the plasmon at 12.86 eV.", "For light polarised along c, the ε₂ of the transitions between bands is already over 1 at 0.3 eV, the lowest energy that is looked at, so no onset is given. A clear window, in which it stays under 1 just above the plasmon, is looked for only where the plasmon lies under 5 eV.", "At 633 nm, depending on the polarisation, it reflects 49% across c and 43% along c, a contrast of 6 points.", "The absorption of a small sphere of it in water has no strong, clear peak between 0.5 and 5 eV, but rises to 39 μm² per μm³ by 5 eV. The sphere's plasmon needs ε₁ near −3.5 and a small ε₂.", "From 0.3 eV, the lowest energy that is looked at, to 1.55 eV, ε₁ is negative for one polarisation and positive for another, and that is the widest of several such stretches. But to count as hyperbolic it has to be larger in size than ε₂ in both, and no such range is 0.05 eV wide. Within that stretch it comes nearest at 0.30 eV, where ε is 54 + 72i across c and −241 + 122i along c.", "Its free electrons move almost only along one direction. Such a metal often opens a gap by a Peierls distortion, which needs a larger cell or less symmetry than the relaxation allows."]}, "run_times": {"this_property": ["r²SCAN single point with independent-particle optics (20 atoms, 224 k-points, 112-point k-mesh for the optics, 292 bands, k·p interpolation between the k-points): 4.2 min on 4 vCPUs (AMD EPYC)."]}}